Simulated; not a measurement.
{"formula": "CsRbSiSeS2", "space_group": "C2/m", "property": "Bader charges", "method": {"name": "r²SCAN+rVV10, with Bader's analysis of the density", "program": "our DFT code", "known_error": "In our tests on over 100 crystals, our DFT code's and VASP's mean charges of an element differed by 0.01 e in the median, and by about 0.3 e at most, in perchlorates, where our DFT code's match a calculation with all the electrons."}, "notes": ["A Bader charge is not an oxidation state: in a salt it's usually smaller, and in an alloy it also counts how the atoms share the space.", "Our own script averages the atoms' charges, and gives any maximum of the density on a bond between two like atoms of a non-metal or metalloid to those atoms.", "The remaining notes are on the crystal's structure and ground state.", "The gap in r²SCAN+rVV10 is typically 20 to 30% too narrow, by our tests."], "structure": {"cell": {"a": 13.646, "b": 7.028, "c": 9.939, "beta": 126.74}, "sites": [["Cs", "4i", 0.2111, 0, 0.8257], ["Rb", "4i", 0.425, 0, 0.6424], ["Si", "4i", 0.116, 0, 0.1774], ["Se", "4i", 0.1119, 0, 0.3971], ["S", "4g", 0, 0.23, 0], ["S", "4i", 0.2884, 0, 0.2322]], "relaxed_in": "r²SCAN+rVV10", "starting_structure": "a calculated one from the Open Quantum Materials Database"}, "values": {"mean_charges_e": {"Cs": 0.81, "Rb": 0.82, "Si": 2.56, "Se": -1.32, "S": -1.44}, "mean_basin_volumes_Å3": {"Cs": 38.8, "Rb": 28.9, "Si": 6.7, "Se": 43.8, "S": 36.1}}, "ground_state": {"method": "r²SCAN+rVV10", "program": "our DFT code", "energy_above_hull_meV_per_atom": 0, "magnetic_order": "none"}, "run_times": {"this_property": ["Our DFT code, r²SCAN+rVV10 single point with Bader charges (12 atoms, 108 k-points): 14 s on 16 vCPUs (Intel Xeon)."]}}